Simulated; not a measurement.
{"formula": "Ca4RhPd2", "space_group": "R-3m", "property": "relaxed structure and formation energy", "method": {"name": "r²SCAN", "program": "dft", "known_error": "On alloys and other crystals with few anions or none in our tests, it missed measured formation enthalpies by 0.05 eV per atom and volumes by 1.5% on average. Its competing phases and elements may have used any of our builds. Put on one zero, their energies agreed within 0.13 meV per atom in nine of ten, but about one magnetic run in fifty ended in another state."}, "notes": ["A learned potential took the relaxation's first steps, and DFT finished it. No distortion of lower symmetry was looked for, except any that an order of spins or orbitals brings, so the crystal may be unstable against one.", "The hull is built from a list of measured and predicted phases of these elements, in the same method. Most of those were relaxed by a learned potential and then loosely by DFT, which in a few left the potential's cell as it was.", "In our tests the cohesive energies of 22 transition metals missed by 0.4 eV per atom on average, and a compound carries its elements' errors in proportion.", "The states at the Fermi level are averaged over about 0.1 eV.", "A label such as Ca1 counts that element's sites, in the structure's order.", "The formation energy is relative to fcc Ca, fcc Rh and fcc Pd (ferromagnetic in r²SCAN, unlike the real metal; the moments lower that metal by about 10 meV per Pd atom).", "Our list of phases has no other structure of this formula, so none was compared."], "structure": {"cell": {"a": 4.93, "c": 24.09}, "sites": [["Ca", "6c", 0, 0, 0.1225], ["Ca", "6c", 0, 0, 0.3731], ["Rh", "3a", 0, 0, 0], ["Pd", "6c", 0, 0, 0.2519]], "relaxed_in": "r²SCAN", "before_relaxation": {"source": "a calculated one from the Alexandria database", "space_group": "R-3m", "cell": {"a": 4.961, "c": 24.305}, "sites": [["Ca", "6c", 0, 0, 0.1227], ["Ca", "6c", 0, 0, 0.373], ["Rh", "3a", 0, 0, 0], ["Pd", "6c", 0, 0, 0.2512]]}}, "values": {"formation_energy_eV_per_atom": -0.501, "energy_above_hull_meV_per_atom": 56, "cohesive_energy_eV_per_atom": 3.64, "band_gap_eV": 0.0, "states_at_fermi_level_per_eV_per_atom": 0.31, "unenhanced_sommerfeld_coefficient_mJ_per_K2_per_mol_of_atoms": 0.74, "density_g_per_cm3": 4.68, "volume_Å3_per_atom": 24.14, "magnetic_order": "none", "dimensions_of_bonding": 3, "is_polar": false, "nearest_neighbours_Å": {"Ca–Pd": 2.92, "Ca–Rh": 2.95}, "neighbours": {"Ca1": "1 Rh at 2.95 Å, 4 Pd (3 at 3.01 and 1 at 3.12 Å) and 6 Ca (3 at 3.47 and 3 at 3.55 Å)", "Ca2": "4 Pd (1 at 2.92 and 3 at 3.02 Å), 3 Rh at 3.00 Å and 6 Ca (3 at 3.43 and 3 at 3.47 Å)", "Rh": "8 Ca (2 at 2.95 and 6 at 3.00 Å) and 6 Pd at 3.46 Å", "Pd": "8 Ca at 2.92 to 3.12 Å and 3 Rh at 3.46 Å"}, "lowest_mixture_of_other_formulas": [{"formula": "Ca3Pd2", "space_group": "R-3", "share_of_atoms": 0.714, "formation_energy_eV_per_atom": -0.621, "structure_is_from": "the Materials Project"}, {"formula": "CaRh2", "space_group": "P6_3/mmc", "share_of_atoms": 0.161, "formation_energy_eV_per_atom": -0.448, "structure_is_by_analogy": true}, {"formula": "Ca5Rh2", "space_group": "C2/c", "share_of_atoms": 0.125, "formation_energy_eV_per_atom": -0.333, "structure_is_from": "Alexandria"}], "energy_above_that_mixture_meV_per_atom": 56}, "notes_on_the_results": {"notes": ["No lower state came from starting with parallel or opposed spins."]}, "run_times": {"relaxation_and_ground_state": ["The learned potential PET-MAD, first guess at the structure, which DFT may not use (7 atoms): 10 s on 4 vCPUs (AMD EPYC).", "r²SCAN single point, 8 runs: from 7 s (7 atoms, 196 k-points, light settings) to 19 s (14 atoms, 98 k-points, spin-polarised, light settings) on 4 vCPUs (AMD EPYC), summing to 85 s.", "r²SCAN single point, 2 runs (14 atoms, 128 k-points, spin-polarised, light settings): 17 to 19 s each on 16 vCPUs (AMD EPYC).", "r²SCAN relaxation (7 atoms, 256 k-points, 4 steps): 15 s on 4 vCPUs (AMD EPYC).", "r²SCAN single point with band energies (7 atoms, 256 k-points, bands at 150 k-points): 15 s on 4 vCPUs (AMD EPYC).", "Together these used 18 vCPU-minutes."]}}